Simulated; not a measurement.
{"material": "Pt₃Sb₂", "family": "compounds of solder joints and wire bonds", "design": {"compound": "Pt3Sb2", "pad": "Pt", "solder": "Sb"}, "formula": "Pt3Sb2", "started_from": "a structure of the plain compound from a list of calculated crystals, which a learned potential may have relaxed", "space_group_of_that_start": "Ibam", "method": "r²SCAN, at 0 K, with the cell and atoms relaxed and without spin–orbit coupling", "check_against_measurements": {"summary": "For plain compounds the change of volume passed its check against diffraction, where differences between two missed by 1.6 percentage points (root mean square, 106 crystals), or 2.1 for those of Fe and Co (19). Differences in the heat missed calorimetry's by 11 kJ for each mole of atoms on 44 crystals, and by 9 on 8 of Fe and Co. Young's modulus was compared with measurements on 15, one of them calculated in another structure, while Fe₃Al, tried later, gave no value. The energy above rivals is unchecked.", "properties": {"change of volume": {"bar": "met", "least_change_taken_as_resolved": "2.2 percentage points"}, "heat of reaction": {"bar": "missed, with an error in a change of 11 kJ for each mole of atoms, against a bar of 8 and 27 for predicting no change", "least_change_taken_as_resolved": "11.1 kJ/mol of atoms"}, "Young's modulus": {"bar": "missed, with an error in a ratio of a factor of 1.33, against a bar of 1.22 and 1.58 for predicting no change", "least_change_taken_as_resolved": "34%"}}}, "warnings": "The compound is in the lowest of the ordered structures that were tried, which isn't always the one that is known, and it may form only when hot or under pressure. Most measured compounds of Cu, Ni, Fe and Co give out more heat than is calculated, so a positive heat needn't mean that one doesn't form. The rivals are the elements and a list of binary compounds, calculated in the same way, with no solid solutions or ternary compounds. Phonons aren't tested.", "volume_change_on_forming_from_the_solid_elements_percent": -11.52, "heat_of_formation_kJ_per_mole_of_atoms": -36.63, "energy_above_its_rivals_kJ_per_mole_of_atoms": -3.5, "rivals_lowest_mixture_by_shares_of_the_atoms": {"Pt": 0.2, "PtSb": 0.8}, "largest_move_of_an_atom_on_relaxing_angstrom": 0.02, "largest_strain_of_the_cells_shape_percent": 0.5, "passes_the_test_of_stability": true, "test_of_stability": "On relaxing, no atom moves by over 0.6 Å and the cell's shape strains by at most 12%. The crystal also lies at most 5 kJ for each mole of atoms above its rivals, or, if the compound without additives already lies above its own rivals, at most 5 kJ more than that.", "volume_cubic_angstrom_per_atom": 19.303, "density_g_per_cm3": 14.259, "structure_before_relaxing": {"cell_angstrom": [[-3.2782, 5.5668, 2.6917], [3.2782, -5.5668, 2.6917], [3.2782, 5.5668, -2.6917]], "symbols": ["Sb", "Sb", "Sb", "Sb", "Pt", "Pt", "Pt", "Pt", "Pt", "Pt"], "fractional_positions": [[0.6557, 0.73823, 0.39392], [0.3443, 0.26177, 0.60608], [0.8443, 0.23823, 0.08253], [0.1557, 0.76177, 0.91747], [0.10969, 0.37061, 0.48031], [0.89031, 0.62939, 0.51969], [0.60969, 0.12939, 0.73908], [0.39031, 0.87061, 0.26092], [0.75, 0.75, 0.0], [0.25, 0.25, 0.0]]}, "structure_after_relaxing": {"cell_angstrom": [[-3.2735, 5.5045, 2.6781], [3.2735, -5.5045, 2.6781], [3.2735, 5.5045, -2.6781]], "symbols": ["Sb", "Sb", "Sb", "Sb", "Pt", "Pt", "Pt", "Pt", "Pt", "Pt"], "fractional_positions": [[0.65418, 0.73966, 0.39384], [0.34582, 0.26034, 0.60616], [0.84582, 0.23966, 0.08548], [0.15418, 0.76034, 0.91452], [0.11048, 0.3718, 0.48228], [0.88952, 0.6282, 0.51772], [0.61048, 0.1282, 0.73868], [0.38952, 0.8718, 0.26132], [0.75, 0.75, 0.0], [0.25, 0.25, 0.0]]}, "hill_moduli_GPa": {"young": 73.8, "bulk": 149.4, "shear": 26.0}, "elastic_constants_in_the_relaxed_structures_axes_GPa": [[208.2, 120.8, 99.6, 0.0, -0.0, -0.0], [120.8, 231.3, 103.5, 0.0, -0.0, -0.0], [99.6, 103.5, 260.0, 0.0, 0.0, -0.0], [0.0, 0.0, 0.0, 18.0, -0.0, -0.0], [-0.0, -0.0, 0.0, -0.0, 2.5, -0.0], [-0.0, -0.0, -0.0, -0.0, -0.0, 64.5]], "elasticity": "Voigt order xx, yy, zz, yz, xz, xy, with engineering shears, from stresses under strains of about 1% with the atoms relaxed. The moduli are Hill's means for random grains.", "run_times": ["r²SCAN relaxation of the cell, 2 runs (10 atoms): 78 to 192 s each on 16 vCPUs (AMD EPYC, Intel Xeon).", "r²SCAN relaxation in a strained cell, 9 runs (10 atoms): 112 to 459 s each on 16 vCPUs (AMD EPYC, Intel Xeon).", "r²SCAN bands in the DFT code (10 atoms): 26 s on 16 vCPUs (AMD EPYC)."]}